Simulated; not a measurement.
{"reaction": "[Ru(HSO₄)(H₂O)₅]⁺ ⇌ [Ru(SO₄)(H₂O)₅] + H⁺", "what": "Loss of a proton from Ru(II) with 1 × sulfate, at a net charge of +1", "ligand": {"name": "sulfate", "as_a_neutral_molecule": "H₂SO₄", "SMILES_without_its_movable_protons,_and_with_its_donors_numbered": "[O-:1]S([O-:2])(=[O:3])=[O:4]"}, "about": "An equilibrium in water at 25 °C and infinite dilution, of the sort that decides what wet etches, cleans and polishes dissolve and keep in solution. A complex here has one central atom, and is given in its lowest form found, with whatever number of bound waters that has. Ions and ligands are crossed to fill series, so many of these species would really precipitate, polymerise or react further, or form too slowly to be seen, and none of that is considered.", "series": ["Loss of a proton from M(II) with 1 × sulfate, at a net charge of +1", "Loss of a proton from Ru(II) with 1 × L, at a net charge of +1", "Loss of a proton from Ru(II) with n × sulfate, at a net charge of +3 − 2n", "Loss of a proton from Ru(II) with 1 × sulfate, at a net charge of q"], "method": {"solvent": "There are two models of the water, both inside a continuum. The fuller one gives each solute 12 explicit outer waters, beyond any that are bound to its centre. The other has no outer waters. The continuum has no hydrogen bonds, and hydrates small or highly charged ions too weakly, so without outer waters a reaction that neutralises charge is often too favourable by many powers of ten.", "structures": "The learned potential OrbMol-v2, with a cheap continuum and corrections from DFT, searched the number of bound waters, the donors, the protons' places, the shape and the conformation. The lowest forms were then relaxed in B3LYP-D4 by PySCF, in C-PCM water with SMD's radii, with def2-SVP on H to F, def2-TZVP on heavier atoms (less the main groups' f functions), and diffuse functions on N, chalcogens and halogens. They were ranked by their free energy in ωB97M-V, the main method, less 8 kJ/mol for each bound water, which is our estimate of its gain from outer waters. The lowest was given outer waters, as were any close second and any likely form with one or two more bound waters, which may last only among outer ones. The lowest of those was then taken, by that method and the potential's vibrations, or by DFT's own where those were in doubt. It's used in every method. The model with no outer waters uses the form from which that cluster was begun, which needn't be its own lowest. Except under its clusters, a species is described below as it is with no outer waters.", "outer_waters": "The learned potential searched about 250 arrangements of the outer waters on that form, and B3LYP-D4 relaxed the whole of the likeliest cluster in which the solute keeps its protons and ligands. Its vibrations are from one-sided differences of DFT's forces, less the potential's estimate of their anharmonic error. A solute X has the chemical potential of X(H₂O)₁₂, less that of (H₂O)₁₂ at a twelfth of the liquid's concentration. One minimum so stands for the liquid's many arrangements. Bound waters may come off as it relaxes, which leaves more than 12 outer ones, and those further ones are subtracted at water's own chemical potential. The solute's conformation isn't searched again among the waters, so it may keep an inner hydrogen bond that they would really open. A free ligand, or an ion with only water's ligands, usually has the mean of two or three independent searches. Any CCSD(T) value with outer waters is ωB97M-V's, plus what CCSD(T) changes in the reaction without them, in which each proton is for this counted as H₃O⁺ less H₂O. There is none if a species has another form among the waters.", "free_energies": "All methods share the terms for nuclear motion: a rigid rotor with B3LYP-D4's unscaled harmonic vibrations, from differences of its forces, with Grimme's free-rotor entropy for modes under about 100 cm⁻¹. Small imaginary wavenumbers, which waters' nearly free turns often give, count as real. The terms include the spin's multiplicity and the symmetry number, which for a complex and its clusters is that of its donors on the nearest ideal polyhedron, halved if it's chiral and its ligand isn't. A linear complex has the whole molecule's, if that is larger. Other forms, conformers and orbital degeneracy aren't counted. Solutes are at 1 mol/L, and water is the pure liquid.", "energies": "Final energies are single points by PySCF, in the def2-TZVPD basis with density fitting, in SMD's continuum of water at 25 °C, with SMD18's radii for Br and I and at least 2 Å for each metal. Elements past Kr have def2's scalar-relativistic core potentials, and there is no other relativity, no spin–orbit coupling and no counterpoise correction. The second continuum is C-PCM, with 1.2 times the van der Waals radii (1.32 Å for H, and at least 2.4 Å for metals) and no surface tensions. The values in a vacuum are on the same structures. There most ions with two or more negative charges don't bind their last electrons, which only the basis holds in. CCSD(T) is a composite estimate of its basis limit in a vacuum, with ωB97M-V's solvation energy added: Hartree–Fock in quadruple zeta, MP2's correlation extrapolated from triple and quadruple zeta (both by PySCF), and Psi4's DLPNO-CCSD(T) less its local MP2 in triple zeta, with its normal cut-offs, but for a tight one on pairs and looser ones on triples. The bases are jun-cc-pV(n+d)Z for H, B to F and Al to Cl, cc-pwCVnZ for the d block, and aug-cc-pwCVnZ less its highest diffuse shell for the heavier p block, with core potentials from Cu on. The d block's outer cores and the heavier p block's d shells are correlated, and other cores are frozen. On 14 small reactions of ours, the local approximation was 0.014 eV (0.6% of their mean size) from canonical CCSD(T) on average, and at most 0.04 eV (3%), and bound every complex a little too weakly.", "water": "With outer waters, a water molecule's chemical potential is the step from (H₂O)₁₂ to (H₂O)₁₃, by the means of about 16 searches of each. Without them, it's that of one molecule in the continuum, at 55.34 mol/L.", "protons": "With outer waters, the proton's chemical potential is calculated, as the step from (H₂O)₁₂ to H⁺(H₂O)₁₂. Without them it isn't calculated: its hydration free energy is −1112.5 kJ/mol, which Tissandier and colleagues derived from measurements (as given by Kelly, Cramer and Truhlar, J. Phys. Chem. B 111, 408).", "properties": "Charges, spins and Wiberg's bond orders are of ωB97M-V's orbitals in SMD, in intrinsic atomic orbitals that are built on the free atoms' Hartree–Fock orbitals. The frontier levels are that calculation's too, where the lowest empty one is often a diffuse state, and the dipole is about the centre of mass.", "tests": "Of 464 species that were searched again with twice the starts, 13 came out over 14 kJ/mol lower with outer waters, which is 2.5 powers of ten in a constant, and 13 as much higher. The largest fall was 25 kJ/mol. Of 925 searches of outer waters on ions that had several, 1 ended over 25 kJ/mol above their middle one, or the lower of two. Such a stray is left out, but wouldn't be noticed in a complex with a ligand, which nearly always has only one. In 189 reactions with no outer waters, ωB97M-V/def2-QZVPPD was 2.9 kJ/mol from the main method on average (4.2% of their free energies' mean size). In 189 reactions with no outer waters, ωB97M-V by Psi4 was 0.9 kJ/mol from the main method on average (1.3% of their free energies' mean size).", "runs": "The runs below include those on rival forms, whose warnings needn't apply to the forms that are used."}, "doubts": ["Some of these results are doubtful; see the notes after them."], "results": [{"model": "with 12 outer waters", "equation": "[Ru(HSO₄)(H₂O)₅]⁺ ⇌ [Ru(SO₄)(H₂O)₅] + H⁺", "known_error": "Against 183 pKa values of complexes and oxoacids that were measured, or follow from measured constants, ωB97M-V's values with 12 outer waters were 1.6 powers of ten off on average (26% of their mean size), with a mean error of −0.3. The other methods' average misses were: PBE0-D3(BJ) 2.2, r²SCAN-D4 2.6, CCSD(T) 2.1 (on 81). Between like-charged cases that differ only in the ion or the ligand, the 1548 changes were off by 55% of their measured mean size, and 90% of the 1221 of a power of ten or more had the right sign. Within one oxidation state, the 563 changes were off by 80% of their measured mean size, and 85% of the 362 of a power of ten or more had the right sign. The check of ωB97M-V, whose marks were 2 powers of ten, 50% and 85%, was missed. For the 50 with this case's charges, the mean error was −0.1, with a standard deviation of 2.5. Too few have this ion or this ligand to give an error for those.", "scatter": "Independent searches of one solute's outer waters scatter by about 6 kJ/mol, which here is a standard deviation of about 1.4 in the value.", "pKa": {"ωB97M-V": -0.5, "PBE0-D3(BJ)": -1.5, "r²SCAN-D4": -1.9, "CCSD(T)": 0.0}, "agreement": "The 4 methods agree in sign, and span 1.9. They share the structures and the model of the water, whose errors aren't in that spread."}, {"model": "with no outer waters", "equation": "[Ru(HSO₄)(H₂O)₅]⁺ ⇌ [Ru(SO₄)(H₂O)₅] + H⁺", "known_error": "Against 184 pKa values of complexes and oxoacids that were measured, or follow from measured constants, ωB97M-V's values with no outer waters were 3.7 powers of ten off on average (61% of their mean size), with a mean error of −1.6. The other methods' average misses were: PBE0-D3(BJ) 3.7, r²SCAN-D4 3.6, LC-ωPBE-D3(BJ) 3.8, CCSD(T) 4.3 (on 98). Between like-charged cases that differ only in the ion or the ligand, the 1583 changes were off by 91% of their measured mean size, and 87% of the 1256 of a power of ten or more had the right sign. Within one oxidation state, the 564 changes were off by 118% of their measured mean size, and 85% of the 363 of a power of ten or more had the right sign. The check of ωB97M-V, whose marks were 2 powers of ten, 50% and 85%, was missed. For the 50 with this case's charges, the mean error was −2.6, with a standard deviation of 3.1. Too few have this ion or this ligand to give an error for those.", "pKa": {"ωB97M-V": -4.5, "PBE0-D3(BJ)": -2.2, "r²SCAN-D4": -3.3, "LC-ωPBE-D3(BJ)": -2.1, "CCSD(T)": -2.4}, "agreement": "The 5 methods agree in sign, and span 2.4, or 53% of ωB97M-V's value. They share the structures and the model of the water, whose errors aren't in that spread.", "in_another_continuum": {"ωB97M-V in C-PCM": -5.6}}], "free_energy's_parts_kJ_per_mol": {"ωB97M-V energy in a vacuum": 965.1, "ωB97M-V SMD solvation": 171.6, "the protons' cited hydration": -1112.5, "B3LYP-D4 nuclear motion, with spin and symmetry": -49.9, "total with no outer waters": -25.8, "ωB97M-V change to the model with outer waters": 23.1, "total with 12 outer waters": -2.8}, "species": [{"species": "[Ru(HSO₄)(H₂O)₅]⁺", "spin": "singlet", "spins_tried": ["singlet"], "coordination_number": 6, "shape": "octahedral", "opposite_each_other": ["H₂O and H₂O", "H₂O and H₂O", "H₂O and sulfuryl O of HSO₄"], "bonds_to_the_centre": [{"donor": "sulfuryl O of HSO₄", "B3LYP-D4_lengths_Å": [2.139], "ωB97M-V_bond_orders": [0.3]}, {"donor": "H₂O", "B3LYP-D4_lengths_Å": [2.124, 2.133, 2.135, 2.136, 2.157], "ωB97M-V_bond_orders": [0.31, 0.31, 0.29, 0.29, 0.27]}], "ωB97M-V_charges_e": {"Ru": 0.93, "HSO₄": -0.81, "H₂O, on average": 0.18}, "the_ligands'_movable_protons_are_on": {"sulfuryl O": 1}, "most_positive_proton": {"on": "O", "ωB97M-V_charge_e": 0.446, "B3LYP-D4_bond_length_Å": 0.974}, "ωB97M-V_levels_eV": {"highest filled": -8.397, "lowest empty": 0.396}, "ωB97M-V_dipole_D": 23.42, "ωB97M-V_SMD_solvation_energy_kJ_per_mol": -468.4, "CCSD_T1_diagnostic": 0.0148, "B3LYP-D4_zero_point_energy_kJ_per_mol": 412.2, "symmetry_number": 4, "searched": {"relaxations by the learned potential": 220, "constitutions ranked by DFT": 13, "forms that DFT began to relax": 9}, "B3LYP-D4_harmonic_wavenumbers_cm⁻¹": "48 64 95 108 113 117 127 127 139 153 163 179 185 221 230 255 295 335 367 386 391 395 401 420 439 556 557 562 567 579 602 630 672 684 696 705 714 747 790 857 998 1120 1229 1314 1587 1593 1595 1597 1597 3291 3477 3713 3728 3728 3732 3770 3781 3797 3798 3801", "B3LYP-D4_atoms_Å": "Ru 0.000 0.000 0.000; O -1.854 -1.004 -0.366; S -3.156 -0.465 0.115; O -3.094 -0.114 1.531; O -4.265 -1.301 -0.266; O -3.379 0.891 -0.692; O 0.809 -1.889 0.536; O 0.432 -0.265 -2.075; O -0.873 1.909 -0.494; O 1.882 0.958 0.308; O -0.461 0.351 2.053; H -1.430 0.202 2.156; H -2.555 1.448 -0.648; H 1.622 -2.125 0.059; H 0.193 -2.623 0.368; H 1.323 -0.605 -2.261; H -0.175 -0.890 -2.508; H -0.726 2.600 0.175; H -0.543 2.280 -1.332; H 2.550 0.744 -0.365; H 2.299 0.732 1.157; H -0.030 -0.279 2.654", "its_clusters_with_outer_waters": [{"hydrogen_bonds_given_to_the_outer_waters": 10, "hydrogen_bonds_taken_from_them": 4, "ωB97M-V_charge_on_them_e": 0.6, "B3LYP-D4_bonds_to_the_centre_Å": {"sulfuryl O of HSO₄": [2.137], "H₂O": [2.13, 2.137, 2.149, 2.151, 2.159]}, "ωB97M-V_chemical_potential_less_that_with_no_outer_waters_kJ_per_mol": -44.4}], "the_first_cluster's_B3LYP-D4_atoms_Å": "Ru 0.000 0.000 0.000; O -2.039 -0.625 -0.142; S -3.223 0.000 0.492; O -2.970 0.441 1.859; O -4.369 -0.894 0.363; O -3.533 1.305 -0.313; O 0.421 -2.068 0.415; O 0.162 -0.382 -2.109; O -0.467 2.060 -0.325; O 2.038 0.600 0.152; O -0.209 0.454 2.101; H -1.173 0.468 2.286; H -3.270 1.239 -1.330; H 1.279 -2.398 0.052; H -0.278 -2.711 0.107; H 0.959 -0.909 -2.372; H -0.631 -0.849 -2.478; H 0.030 2.627 0.308; H -0.277 2.361 -1.240; H 2.505 0.742 -0.711; H 2.607 0.002 0.690; H 0.184 -0.266 2.652; O 1.088 -1.726 3.015; H 0.848 -2.362 3.705; H 0.765 -2.097 2.157; O -5.629 -4.561 -2.352; H -5.494 -5.480 -2.072; H -5.698 -4.609 -3.319; O -1.385 -3.897 -0.311; H -2.207 -3.566 -0.755; H -1.002 -4.536 -0.931; O 2.474 -1.622 -2.727; H 2.730 -2.142 -1.925; H 2.584 -2.209 -3.490; O 2.939 -2.814 -0.343; H 3.323 -2.293 0.403; H 3.212 -3.733 -0.207; O -3.625 -2.884 -1.496; H -4.350 -3.481 -1.800; H -4.020 -2.251 -0.859; O 0.674 3.105 1.946; H 1.642 3.160 1.933; H 0.477 2.179 2.206; O -0.293 2.138 -3.013; H 0.056 1.222 -2.896; H 0.227 2.554 -3.716; O -2.123 -1.395 -3.177; H -2.120 -1.768 -4.071; H -2.696 -1.989 -2.625; O -2.914 1.196 -2.755; H -2.067 1.675 -2.902; H -2.698 0.257 -2.981; O 3.447 -1.145 1.737; H 4.240 -0.907 2.240; H 2.749 -1.376 2.394; O 3.219 0.965 -2.253; H 3.093 0.040 -2.568; H 4.178 1.092 -2.205"}, {"species": "[Ru(SO₄)(H₂O)₅]", "spin": "singlet", "spins_tried": ["singlet"], "coordination_number": 6, "shape": "octahedral", "opposite_each_other": ["H₂O and H₂O", "H₂O and H₂O", "H₂O and sulfuryl O of SO₄"], "bonds_to_the_centre": [{"donor": "sulfuryl O of SO₄", "B3LYP-D4_lengths_Å": [2.12], "ωB97M-V_bond_orders": [0.34]}, {"donor": "H₂O", "B3LYP-D4_lengths_Å": [2.136, 2.138, 2.146, 2.146, 2.159], "ωB97M-V_bond_orders": [0.31, 0.31, 0.28, 0.28, 0.27]}], "ωB97M-V_charges_e": {"Ru": 0.91, "SO₄": -1.58, "H₂O, on average": 0.13}, "most_positive_proton": {"on": "O", "ωB97M-V_charge_e": 0.434, "B3LYP-D4_bond_length_Å": 0.972}, "ωB97M-V_levels_eV": {"highest filled": -8.02, "lowest empty": 0.526}, "ωB97M-V_dipole_D": 24.68, "ωB97M-V_SMD_solvation_energy_kJ_per_mol": -296.9, "CCSD_T1_diagnostic": 0.0156, "B3LYP-D4_zero_point_energy_kJ_per_mol": 379.5, "symmetry_number": 4, "searched": {"relaxations by the learned potential": 660, "constitutions ranked by DFT": 36, "forms that DFT began to relax": 7}, "B3LYP-D4_harmonic_wavenumbers_cm⁻¹": "111i 46 53 100 111 114 118 125 134 158 167 181 190 240 261 268 367 372 379 385 392 412 423 452 476 542 555 569 573 602 621 664 671 680 702 707 919 945 975 985 1051 1139 1591 1597 1597 1599 1604 3180 3197 3727 3728 3738 3779 3781 3797 3799 3808", "B3LYP-D4_atoms_Å": "Ru 0.000 0.000 0.000; O 0.293 -1.742 1.172; S -0.564 -2.977 0.936; O -0.371 -3.412 -0.476; O -1.989 -2.598 1.148; O -0.140 -4.016 1.876; O -0.241 1.797 -1.171; O -0.099 -1.146 -1.800; O -2.123 -0.127 0.222; O 0.103 1.132 1.821; O 2.129 0.125 -0.239; H -0.237 -2.085 -1.489; H 0.879 1.714 1.880; H -0.794 2.473 -0.745; H -0.871 -0.928 -2.346; H 2.427 -0.150 -1.123; H -2.276 -1.034 0.613; H 0.597 2.247 -1.370; H 0.163 0.553 2.600; H -2.474 0.507 0.867; H 2.600 -0.462 0.376", "its_clusters_with_outer_waters": [{"hydrogen_bonds_given_to_the_outer_waters": 8, "hydrogen_bonds_taken_from_them": 8, "ωB97M-V_charge_on_them_e": 0.15, "B3LYP-D4_bonds_to_the_centre_Å": {"sulfuryl O of SO₄": [2.115], "H₂O": [2.148, 2.152, 2.157, 2.159, 2.173]}, "ωB97M-V_chemical_potential_less_that_with_no_outer_waters_kJ_per_mol": -28.4}], "the_first_cluster's_B3LYP-D4_atoms_Å": "Ru 0.000 0.000 0.000; O 0.010 -1.382 1.601; S -0.952 -2.530 1.739; O -0.776 -3.435 0.564; O -2.338 -2.014 1.769; O -0.609 -3.233 2.993; O 0.134 1.521 -1.546; O -0.252 -1.615 -1.393; O -2.143 0.167 0.203; O 0.301 1.583 1.433; O 2.136 -0.180 -0.198; H -0.566 -2.405 -0.896; H 1.041 2.144 1.118; H -0.660 2.120 -1.584; H -0.871 -1.446 -2.159; H 2.334 -0.582 -1.084; H -2.417 -0.570 0.805; H 0.884 2.099 -1.279; H 0.569 1.243 2.336; H -2.371 1.014 0.657; H 2.532 -0.803 0.467; O 2.325 2.545 -0.211; H 2.621 1.608 -0.204; H 3.115 3.093 -0.332; O -1.653 -0.967 -3.561; H -2.295 -0.312 -3.191; H -0.909 -0.430 -3.911; O -3.376 0.706 -2.230; H -3.041 1.626 -2.223; H -3.060 0.372 -1.361; O 1.780 -1.912 3.990; H 0.952 -2.377 3.753; H 2.318 -1.970 3.168; O 0.922 0.692 3.859; H 1.574 1.231 4.332; H 1.257 -0.241 3.918; O -2.044 3.099 -1.532; H -1.949 4.013 -1.837; H -2.181 3.145 -0.556; O 3.116 -2.021 1.525; H 2.741 -2.823 1.076; H 4.078 -2.142 1.519; O 2.228 -1.422 -2.610; H 1.380 -1.766 -2.254; H 1.921 -0.743 -3.248; O -2.165 2.699 1.171; H -2.588 3.116 1.936; H -1.240 2.477 1.437; O 0.711 0.488 -4.018; H 0.889 1.167 -4.685; H 0.530 0.973 -3.176; O 1.878 -4.126 0.327; H 2.130 -4.368 -0.577; H 0.919 -3.892 0.292; O 1.250 -5.374 2.835; H 1.640 -5.153 1.967; H 0.572 -4.675 2.950"}], "notes_on_the_results": {"doubts": ["[Ru(SO₄)(H₂O)₅]: It has an imaginary wavenumber of 111i cm⁻¹, which was counted as real, so it may not be a minimum."]}, "run_times": ["a search by a learned potential (OrbMol-v2, with a cheap continuum), with single points and forces by B3LYP-D4 in C-PCM water in PySCF, 3 runs (21 to 22 atoms): 387 to 391 s each on 16 vCPUs (AMD EPYC, Intel Xeon).", "relaxation of the likeliest forms by B3LYP-D4 in C-PCM water, in PySCF, 3 runs (21 to 22 atoms): 205 to 908 s each on 8 vCPUs (AMD EPYC).", "a search by a learned potential (OrbMol-v2, with a cheap continuum), with single points by B3LYP-D4 in C-PCM water in PySCF (3 atoms): 18 s on 8 vCPUs (AMD EPYC).", "relaxation of the likeliest forms by B3LYP-D4 in C-PCM water, in PySCF (3 atoms): 17 s on 4 vCPUs (AMD EPYC).", "vibrations by B3LYP-D4 in C-PCM water, in PySCF (3 atoms): 5 s on 4 vCPUs (AMD EPYC).", "def2-TZVPD single points in PySCF, in four functionals in SMD water, and in ωB97M-V also in C-PCM and a vacuum, 8 runs (3 to 22 atoms): 11 to 892 s each on 4 vCPUs (AMD EPYC, Intel Xeon).", "vibrations by B3LYP-D4 in C-PCM water, in PySCF, 2 runs (21 to 22 atoms): 540 to 660 s each on 16 vCPUs (AMD EPYC, Intel Xeon).", "a search of outer waters by a learned potential (OrbMol-v2, with a cheap continuum), 2 runs (57 to 58 atoms): 1,277 to 1,497 s each on 32 vCPUs (AMD EPYC).", "relaxation with outer waters by B3LYP-D4 in C-PCM water, in PySCF, 2 runs (57 to 58 atoms): 1,100 to 1,795 s each on 16 vCPUs (AMD EPYC).", "vibrations with outer waters by B3LYP-D4 in C-PCM water, in PySCF, 6 runs (57 to 58 atoms): 1,955 to 3,955 s each on 32 vCPUs (AMD EPYC, Intel Xeon).", "def2-TZVPD single points in PySCF, in three functionals in SMD water, 2 runs (57 to 58 atoms): 822 to 1,015 s each on 32 vCPUs (AMD EPYC).", "a search by a learned potential (OrbMol-v2, with a cheap continuum), with single points by B3LYP-D4 in C-PCM water in PySCF (21 atoms): 315 s on 16 vCPUs (AMD EPYC)."]}